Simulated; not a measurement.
{"formula": "B6H10", "space_group": "Cmc2_1", "property": "electric field gradients and quadrupole couplings", "method": {"name": "r²SCAN+rVV10", "program": "dft", "known_error": "In our tests on 74 crystals, 83 quadrupole couplings of various elements lay typically 10% from the measured ones, and within 25% four times in five, though small ones can be far off."}, "notes": ["The gradients are for atoms at rest. Vzz is the tensor's principal value of largest size. A coupling is the size of eQVzz/h, for the isotope's tabulated quadrupole moment Q (Stone, IAEA, INDC(NDS)-0833, 2021). A site's number counts its element's sites in the structure's order.", "Our tests had no ²H.", "The remaining notes are on the crystal's structure and ground state.", "A real form can lie above another if it is made at high pressure or temperature. DFT can also misrank two forms, as r²SCAN puts rutile above anatase, and hcp Co above bcc.", "In a crystal of molecules, the gap in r²SCAN+rVV10 was typically 35 to 45% narrower than by G₀W₀ in our tests."], "caution": "Some of these results are doubtful; see the notes after them.", "structure": {"cell": {"a": 7.489, "b": 9.012, "c": 8.327}, "sites": [["B", "4a", 0, 0.1931, 0], ["B", "4a", 0, 0.2526, 0.1992], ["B", "8b", 0.1094, 0.4302, 0.2022], ["B", "8b", 0.188, 0.2892, 0.0803], ["H", "4a", 0, 0.0699, 0.9506], ["H", "4a", 0, 0.1671, 0.3076], ["H", "8b", 0.1267, 0.2663, 0.9272], ["H", "8b", 0.1653, 0.2601, 0.5777], ["H", "8b", 0.1795, 0.4357, 0.0558], ["H", "8b", 0.2153, 0.4769, 0.2954]], "relaxed_in": "r²SCAN+rVV10", "starting_structure": "a calculated one from the Materials Project"}, "values": {"sites": {"B1": {"Vzz_1e21_V_per_m2": -1.79, "asymmetry": 0.35, "Vzz_axis": "at 17° to the line to its nearest atom, an H", "isotope": "11B", "quadrupole_coupling_size_MHz": 1.75, "highest_NQR_line_MHz": 0.895}, "B2": {"Vzz_1e21_V_per_m2": -0.97, "asymmetry": 0.04, "Vzz_axis": "towards a neighbouring H", "isotope": "11B", "quadrupole_coupling_size_MHz": 0.948, "highest_NQR_line_MHz": 0.474}, "B3": {"Vzz_1e21_V_per_m2": 2.36, "asymmetry": 0.92, "Vzz_axis": "at 82° to the line to its nearest atom, an H", "isotope": "11B", "quadrupole_coupling_size_MHz": 2.32, "highest_NQR_line_MHz": 1.31}, "B4": {"Vzz_1e21_V_per_m2": -2.17, "asymmetry": 0.18, "Vzz_axis": "at 16° to the line to its nearest atom, an H", "isotope": "11B", "quadrupole_coupling_size_MHz": 2.13, "highest_NQR_line_MHz": 1.07}, "H1": {"Vzz_1e21_V_per_m2": 2.03, "asymmetry": 0.05, "isotope": "2H", "quadrupole_coupling_size_MHz": 0.141, "highest_NQR_line_MHz": 0.107}, "H2": {"Vzz_1e21_V_per_m2": 2.05, "asymmetry": 0.02, "isotope": "2H", "quadrupole_coupling_size_MHz": 0.142, "highest_NQR_line_MHz": 0.107}, "H3": {"Vzz_1e21_V_per_m2": -1.07, "asymmetry": 0.48, "isotope": "2H", "quadrupole_coupling_size_MHz": 0.074, "highest_NQR_line_MHz": 0.064}, "H4": {"Vzz_1e21_V_per_m2": 2.02, "asymmetry": 0.02, "isotope": "2H", "quadrupole_coupling_size_MHz": 0.139, "highest_NQR_line_MHz": 0.105}, "H5": {"Vzz_1e21_V_per_m2": -1.11, "asymmetry": 0.19, "isotope": "2H", "quadrupole_coupling_size_MHz": 0.077, "highest_NQR_line_MHz": 0.061}, "H6": {"Vzz_1e21_V_per_m2": 2.05, "asymmetry": 0.06, "isotope": "2H", "quadrupole_coupling_size_MHz": 0.142, "highest_NQR_line_MHz": 0.109}}}, "ground_state": {"method": "r²SCAN+rVV10", "program": "dft", "energy_above_hull_meV_per_atom": 47, "magnetic_order": "none"}, "notes_on_the_results": {"notes": ["By Löwdin's projections, B1's p orbital along the axis of Vzz holds 0.99 electrons, and the two across it 0.72 each on average; B3's p orbital along the axis of Vzz holds 0.58 electrons, and the two across it 0.93 each on average; B4's p orbital along the axis of Vzz holds 0.99 electrons, and the two across it 0.67 each on average. These counts move charge from anions to cations, so they compare only between sites with like neighbours, and to about 0.03 electron. In our tests such counts followed large changes of a gradient, but not always those of about 10%.", "Where the asymmetry is near 1, Vzz's sign and axis say little.", "The remaining notes are on the crystal's structure and ground state.", "Another structure of this formula, one from the Materials Project in space group P2_1/c, made of separate B₉H₁₅ molecules, lies 29 meV per atom below the crystal."]}, "run_times": {"this_property": ["r²SCAN+rVV10 single point with electric field gradients (32 atoms, 144 k-points): 6 s on 16 vCPUs (AMD EPYC).", "r²SCAN+rVV10 single point (32 atoms, 144 k-points): 10 s on 16 vCPUs (AMD EPYC).", "Together these used 4.3 vCPU-minutes."]}}